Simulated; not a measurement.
{"material": "amorphous Y₀.₇Ge₀.₃O₁.₆₅ on GaN", "family": "amorphous insulators on GaN and silicon carbide", "design": {"channel": "GaN", "host": "Y", "guest": "Ge", "share": 0.3, "nitrogen": 0}, "what": "band alignment of amorphous Y₀.₇Ge₀.₃O₁.₆₅ on GaN(0001)", "method": "The line-up is the mean of 10 stacks in r²SCAN, and the insulator's edges are the median of 6 vibrating cells in dielectric-dependent PBE0. All were quenched with the learned potential PET-MAD. The channel's edges are HSE06's, with spin–orbit coupling. The code is our DFT code, but for the channel's lattice and spin–orbit shift and the permittivity, which are VASP's. The interfaces are abrupt, with no interlayer. A stack has a gap if r²SCAN gives it over 0.3 eV at its one k-point. The others are averaged in, and the barriers are unsound if they are the majority. The optical permittivity is from r²SCAN in VASP.", "check_against_measurements": {"summary": "Barriers for holes were compared with 18 photoemission values from three groups, mostly of simple oxides on GaN. A change of insulator within one group's values was 0.63 eV off, against 1.03 eV for predicting no change, but among the metal oxides alone it was hardly better than predicting no change. Barriers for electrons failed the same check (1.6 eV off, no better than no change), and oxynitrides, the interface's own dipole and the other properties are unchecked.", "properties": {"barrier for holes": {"bar": "missed, with an error in a change of 0.63 eV, where 0.5 was allowed and predicting no change gives 1.03", "least_change_taken_as_resolved": "0.65 eV"}}, "failed": {"barrier for electrons": "an error in a change of 1.63 eV, against a bar of 0.50 and 1.60 for predicting no change"}}, "known_limit": "Against 12 measured cases on GaN and SiC, ten of this method's conduction edges were within about 0.8 eV, as often high as low. MgO's was about 3 eV too low, and that of an oxide of Al and Ti 1.5 eV too high. So a change in the barrier for electrons between insulators was no better than predicting none.", "caveats": ["By our own rule, a cell is partly crystallised if its cations' strongest Bragg peak is over half a perfect crystal's. Glassy ones have 0.15 to 0.4 of it, and some lie between.", "The hybrid's gaps of these glasses can miss those of real films by about 2 eV either way. Silica's is 9.9 eV against a measured 8.9 (Afanas'ev and Stesmans, 2000), and MgO's barriers on GaN are 2.3 eV for holes and 0.1 for electrons, against a measured 1.2 and 2.8 (Supardan and colleagues, 2019)."], "percent_of_stacks_with_a_gap": 100.0, "channel_gap_ev": 3.154, "values": {"electron_barrier_ev": 1.395, "hole_barrier_ev": 1.339, "insulator_gap_ev": 5.888, "density_g_cm3": 4.659, "optical_permittivity": 3.392}, "standard_errors_of_sampling": {"electron_barrier_ev": 0.081, "hole_barrier_ev": 0.101, "insulator_gap_ev": 0.121, "density_g_cm3": 0.058, "optical_permittivity": 0.044}, "partly_crystallised_but_counted_with_the_rest": {"stacks": "0 of 10", "cells_of_the_glass": "0 of 6"}, "definitions": "The barrier for holes is the channel's valence edge less the insulator's, and that for electrons is the insulator's conduction edge less the channel's. By our own rule, the glass's valence edge passes over one filled level for every 20 anions, which in oxides usually puts it 0.2 to 0.7 eV under the highest, and with nitrogen can put it further. Its conduction edge passes over up to as many empty levels that are spread over fewer than ten atoms.", "run_times": ["r²SCAN and HSE06 on the channel's crystal in our DFT code (4 atoms): 11 s on 16 vCPUs (Intel Xeon).", "melt, quench and vibrations of the glass with PET-MAD, 6 runs (106 atoms): 1,936 to 2,156 s each on 4 vCPUs (AMD EPYC).", "r²SCAN relaxation of the glass in our DFT code, 6 runs (106 atoms): 194 to 884 s each on 16 vCPUs (Intel Xeon).", "levels of the glass in our DFT code, once with HSE06 and twice with dielectric-dependent PBE0, 6 runs (106 atoms): 244 to 779 s each on 16 vCPUs (AMD EPYC, Intel Xeon).", "melt and quench of the insulator on the channel with PET-MAD, 10 runs (283 atoms): 677 to 1,886 s each on 16 vCPUs (AMD EPYC, Intel Xeon).", "r²SCAN relaxation of the stack in our DFT code, 10 runs (373 atoms): 319 to 857 s each on 16 vCPUs (AMD EPYC, Intel Xeon)."]}